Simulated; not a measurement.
{"formula": "SrPd3Al2", "space_group": "P6/mmm", "property": "surface energy and work function", "of": {"face": "(0 0 0 1)", "terminations": ["SrAl2, with 3 Pd at 1.96 Å beneath it as cut", "3 Pd, with SrAl2 at 1.96 Å beneath it as cut"]}, "method": {"name": "r²SCAN on a slab", "program": "dft", "known_error": "In our r²SCAN tests, work functions were 0.2 eV too low on average and up to 0.7 (37 faces of 16 crystals), and five elements' mean surface energies within 21% of measurement; compounds' are untested."}, "notes": ["The surface stress is rough: in our test on one face of a metal, it went from 0.8 to 1.9 N/m with the mesh and the thickness.", "The cut breaks 21.2 Pd–Al (2.56 Å), 21.2 Sr–Pd (3.46 Å) and 3.5 Sr–Sr (3.92 Å) bonds per nm², for the two new faces together.", "The slab's two sides differ, so its energy and stress are their means, and any pair of numbers is in the order of the terminations.", "The slab is bare and stoichiometric. A learned potential (PET-OMat) chose its cut and starting positions, from which r²SCAN relaxed it, with its middle held. A reconstruction may have been missed, and no other thickness was tried."], "values": {"mean_surface_energy_J_per_m2": 1.49, "work_function_eV": [3.61, 4.43], "mean_tensile_surface_stress_averaged_over_directions_N_per_m": 0.6, "outer_atoms_move_out_from_slab_middle_A": [{"Sr": 0.01, "Al": -0.04}, {"Pd": -0.17}]}, "structure": {"cell": {"a": 5.712, "c": 3.919}, "sites": [["Sr", "1a", 0, 0, 0], ["Pd", "3g", 0.5, 0, 0.5], ["Al", "2c", "1/3", "2/3", 0]], "relaxed_in": "r²SCAN", "starting_structure": "a calculated one from the Open Quantum Materials Database", "slab": {"atoms": 24, "thickness_A": 15.7, "surface_cell": {"a": 5.71, "b": 5.71, "gamma": 120.0}}}, "ground_state": {"method": "r²SCAN", "program": "dft", "energy_above_hull_meV_per_atom": 0, "magnetic_order": "none"}, "run_times": {"this_property": ["The learned potential PET-OMat, first guess at the structure, which DFT may not use (6 atoms): 8 s on 4 vCPUs (Intel Xeon).", "The learned potential PET-OMat, screening and relaxations of candidate slabs, 4 runs (at most 112 atoms): from 32 s (1 face) to 3.2 min (11 faces) on 16 vCPUs, summing to 5.1 min.", "r²SCAN relaxation in a fixed cell, 7 runs (cell with vacuum): from 38 s (24 atoms, 49 k-points, 4 steps) to 3.2 min (60 atoms, 21 k-points, 4 steps) on 16 vCPUs (Intel Xeon), summing to 11 min.", "r²SCAN single point, 11 runs: from 18 s (24 atoms, 100 k-points, cell with vacuum) to 3.7 min (60 atoms, 48 k-points, cell with vacuum) on 16 vCPUs (Intel Xeon), summing to 15 min.", "r²SCAN single point, 3 runs (6 atoms): from 14 s (1,700 k-points) to 61 s (2,200 k-points) on 4 vCPUs (Intel Xeon), summing to 2.2 min.", "Together these used 8.4 vCPU-hours.", "These runs were for 7 cuts of its faces together."]}}